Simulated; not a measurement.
{"formula": "C11H7O3Re", "space_group": "P-1", "property": "Bader charges", "method": {"name": "r²SCAN+rVV10, with Bader's analysis of the density", "program": "our DFT code", "known_error": "In our tests on over 100 crystals, our DFT code's and VASP's mean charges of an element differed by 0.01 e in the median, and by about 0.3 e at most, in perchlorates, where our DFT code's match a calculation with all the electrons."}, "notes": ["Sites are numbered by element in the order of the structure's list, and are given only where an element's atoms differ by 0.05 e or more.", "A Bader charge is not an oxidation state: in a salt it's usually smaller, and in an alloy it also counts how the atoms share the space.", "Our own script averages the atoms' charges, and gives any maximum of the density on a bond between two like atoms of a non-metal or metalloid to those atoms.", "The values leave out spin–orbit coupling.", "The remaining notes are on the crystal's structure and ground state.", "In a crystal of molecules, the gap in r²SCAN+rVV10 was typically 35 to 45% narrower than by G₀W₀ in our tests."], "structure": {"cell": {"a": 5.925, "b": 6.709, "c": 12.214, "alpha": 94.84, "beta": 90.42, "gamma": 100.72}, "sites": [["Re", "2i", 0.1657, 0.4628, 0.2885], ["H", "2i", 0.0949, 0.8145, 0.959], ["H", "2i", 0.099, 0.7341, 0.4877], ["H", "2i", 0.1908, 0.4534, 0.9358], ["H", "2i", 0.2513, 0.2123, 0.8999], ["H", "2i", 0.2705, 0.3927, 0.6466], ["H", "2i", 0.4513, 0.9157, 0.0925], ["H", "2i", 0.4622, 0.8769, 0.3664], ["C", "2i", 0.0264, 0.3016, 0.7816], ["C", "2i", 0.0671, 0.7746, 0.7322], ["C", "2i", 0.0992, 0.3319, 0.6721], ["C", "2i", 0.116, 0.3027, 0.8967], ["C", "2i", 0.0958, 0.7936, 0.046], ["C", "2i", 0.0969, 0.7369, 0.3993], ["C", "2i", 0.2116, 0.7907, 0.2237], ["C", "2i", 0.281, 0.8438, 0.114], ["C", "2i", 0.2923, 0.8104, 0.3347], ["C", "2i", 0.3276, 0.3401, 0.3914], ["C", "2i", 0.3453, 0.3653, 0.1743], ["O", "2i", 0.2213, 0.9098, 0.7444], ["O", "2i", 0.4286, 0.2696, 0.4549], ["O", "2i", 0.4569, 0.3167, 0.1031]], "relaxed_in": "r²SCAN+rVV10", "starting_structure": "a measured one from the Crystallography Open Database"}, "values": {"mean_charges_e": {"Re": 1.28, "H": 0.1, "C": 0.15, "O": -1.22}, "charges_of_unlike_sites_e": {"H1": 0.07, "H2": 0.11, "H3": 0.09, "H4": 0.07, "H5": 0.11, "H6": 0.08, "H7": 0.13, "C1": -0.17, "C2": 0.84, "C3": -0.15, "C4": 0.02, "C5": -0.06, "C6": -0.17, "C7": -0.15, "C8": -0.02, "C9": -0.16, "C10": 0.84, "C11": 0.85}, "mean_basin_volumes_Å3": {"Re": 16.1, "H": 6.1, "C": 10.7, "O": 19.3}}, "ground_state": {"method": "r²SCAN+rVV10", "program": "our DFT code", "energy_above_hull_meV_per_atom": 266, "magnetic_order": "none"}, "notes_on_the_results": {"notes": ["The remaining notes are on the crystal's structure and ground state.", "Its volume ends 6% smaller than in the measured structure from which it began. The calculation leaves out thermal and zero-point expansion."]}, "run_times": {"this_property": ["Our DFT code, r²SCAN+rVV10 single point with Bader charges (44 atoms, 100 k-points): 32 s on 16 vCPUs (AMD EPYC)."]}}